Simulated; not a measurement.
{"formula": "YRhSb2", "space_group": "P4/nmm", "property": "band gap", "method": {"name": "HSE06, without phonons or spin–orbit coupling", "program": "dft", "known_error": "In our tests HSE06 closed several narrow gaps, of up to 0.3 eV, and an optical one of 0.75 eV. A zero can also be false where the real crystal has a lower symmetry."}, "notes": ["The run keeps the crystal's symmetry, so it could miss a gap that needs orbitals or charges to order.", "An atomic sphere holds only a third to three quarters of a 4d or 5d ion's spin.", "The remaining notes are on the crystal's structure and ground state.", "The magnetic orders were compared without spin–orbit coupling, which is strong on Rh, and can change which is lowest."], "caution": "The crystal's structure or ground state is in some doubt; see the notes after the results.", "structure": {"origin_choice": 2, "cell": {"a": 4.372, "c": 9.634}, "sites": [["Y", "2c", 0.25, 0.25, 0.2482], ["Rh", "2a", 0.75, 0.25, 0], ["Sb", "2b", 0.75, 0.25, 0.5], ["Sb", "2c", 0.25, 0.25, 0.8466]], "relaxed_in": "r²SCAN", "starting_structure": "a calculated one from the Alexandria database"}, "values": {"band_gap_eV": 0.0, "sizes_of_the_largest_moments_within_atomic_spheres_μB": {"Rh": 0.48}}, "ground_state": {"method": "r²SCAN", "program": "dft", "energy_above_hull_meV_per_atom": 100, "band_gap_eV": 0.0, "band_gap_with_spin_orbit_eV": 0.0, "magnetic_order": "ferromagnetic", "kind_of_order_is_decided_in_this_method": false}, "notes_on_the_results": {"notes": ["Neither spin has a gap at the Fermi level in HSE06.", "The remaining notes are on the crystal's structure and ground state.", "The magnetic order is undecided, since the lowest states are too close to rank with confidence. DFT often gives a metal weak moments that the real one lacks, so this one's may not be real."]}, "run_times": {"this_property": ["HSE06 single point with band energies (8 atoms, 72 k-points, bands at 9 k-points, spin-polarised): 50 s on 16 vCPUs (AMD EPYC).", "HSE06 single point (8 atoms, 72 k-points, spin-polarised): 35 s on 16 vCPUs (AMD EPYC).", "Together these used 23 vCPU-minutes."]}}